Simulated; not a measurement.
{"formula": "Bi2MgO6", "space_group": "P4_2/mnm", "property": "lattice thermal conductivity", "of": {"temperature_K": 600}, "method": {"name": "the phonons' Boltzmann equation with three-phonon, four-phonon and isotope scattering, and wave-like tunnelling between branches, on forces from r²SCAN", "program": "The DFT code, phono3py 4.13 and FourPhonon 1.3, with our own scripts for the force constants", "known_error": "In our test of r²SCAN near 300 K on 44 crystals that are bonded in three dimensions, it lay typically 13% above single crystals' measured values and 50% above polycrystals', and one in ten was off by a factor of 2."}, "notes": ["The crystal is taken as perfectly ordered, and any mixing of its elements on one kind of site, as in a solid solution, would usually lower the conductivity, and greatly if their masses differ widely.", "The conductivity is a mean over directions, for the perfect lattice as it is at 0 K, whether or not that survives to this temperature.", "The force constants were fitted to the forces in 66 randomly displaced supercells, without the long-range forces of Born charges, for which the crystal's gap in r²SCAN is too narrow.", "The strongest bonds set the cubic forces' share, which says little of a loosely held atom.", "The carriers' medians are weighted by the heat that each mode carries, and that of the free path needn't be the product of the other two. These medians follow whichever modes still carry the heat, so more scattering can raise them.", "Branches are counted from the lowest at each wavevector.", "The phonons' mesh has 405 wavevectors, and a listed mode's share of the heat is that of all its equivalent wavevectors together. The modes nearest Γ also stand for the longer waves that the mesh misses, so their shares, and those of the lowest frequencies, depend on the mesh.", "Tunnelling between branches is in the conductivity, and is left out of the shares of the heat and of the medians. Tunnelling isn't calculated again for any figure in grains, with one isotope or without four-phonon scattering.", "The grains' walls are taken to scatter every phonon.", "Wavevectors q are in the reciprocal axes of the conventional cell.", "The vibrations are calculated without spin–orbit coupling, which can shift them with such heavy atoms.", "The remaining notes are on the crystal's structure and ground state.", "The ground state's two gaps alone don't show whether spin–orbit coupling has inverted the bands."], "caution": "The crystal's structure or ground state is in some doubt; see the notes after the results.", "values": {"conductivity_W_per_m_K": 5.9, "conductivity_by_axis_W_per_m_K": {"a": 5.9, "b": 5.9, "c": 6.0}, "isotopically_pure_conductivity_W_per_m_K": 5.9, "conductivity_in_100_nm_grains_W_per_m_K": 4.1, "lattice_thermal_diffusivity_mm2_per_s": 1.9, "isochoric_heat_capacity_MJ_per_m3_K": 3.04, "heat_carriers": {"median_free_path_nm": 33, "median_speed_km_per_s": 2.8, "median_lifetime_ps": 9.9, "percent_of_heat_capacity_that_carries_half_the_heat": 0.82}, "frequency_below_which_heat_is_carried_cm-1": {"50%": 59, "90%": 166}, "percent_of_heat_by_frequency_cm-1": {"0 to 25": 9, "25 to 50": 31, "50 to 75": 26, "75 to 100": 16, "100 to 125": 4, "125 to 150": 3, "150 to 175": 2, "175 to 200": 2, "200 to 225": 1, "225 to 250": 1, "over 250": 4}, "percent_of_heat_by_branch": {"1": 29, "2": 18, "3": 22, "4": 7, "5": 7, "6": 1, "7 to 54": 16}, "modes_that_carry_the_most_heat": [{"branch": 3, "at": "q = (0, 0, 1/5)", "equivalent_wavevectors": 2, "frequency_cm-1": 42, "speed_km_per_s": 6.0, "lifetime_ps": 52, "percent_of_heat": 5.0}, {"branch": 3, "at": "q = (1/9, 0, 1/5)", "equivalent_wavevectors": 8, "frequency_cm-1": 55, "speed_km_per_s": 5.3, "lifetime_ps": 17, "percent_of_heat": 4.7}, {"branch": 1, "at": "q = (1/9, 0, 0)", "equivalent_wavevectors": 4, "frequency_cm-1": 23, "speed_km_per_s": 2.9, "lifetime_ps": 70, "percent_of_heat": 3.7}, {"branch": 3, "at": "q = (1/9, 0, 0)", "equivalent_wavevectors": 4, "frequency_cm-1": 36, "speed_km_per_s": 4.6, "lifetime_ps": 25, "percent_of_heat": 3.3}, {"branch": 1, "at": "q = (1/9, 0, 1/5)", "equivalent_wavevectors": 8, "frequency_cm-1": 29, "speed_km_per_s": 2.8, "lifetime_ps": 36, "percent_of_heat": 2.7}, {"branch": 1, "at": "q = (2/9, 1/9, 1/5)", "equivalent_wavevectors": 16, "frequency_cm-1": 45, "speed_km_per_s": 3.1, "lifetime_ps": 18, "percent_of_heat": 2.5}, {"branch": 1, "at": "q = (2/9, 1/9, 0)", "equivalent_wavevectors": 8, "frequency_cm-1": 45, "speed_km_per_s": 4.4, "lifetime_ps": 14, "percent_of_heat": 2.2}, {"branch": 2, "at": "q = (1/9, 0, 1/5)", "equivalent_wavevectors": 8, "frequency_cm-1": 38, "speed_km_per_s": 3.8, "lifetime_ps": 15, "percent_of_heat": 2.1}], "heat_capacity_weighted_anharmonic_linewidth_percent_of_frequency": 3.0, "cubic_forces_at_classical_thermal_displacements_percent_of_harmonic": 22, "four_phonon_percent_of_heat_carrying_phonons_scattering": 9, "tunnelling_percent_of_conductivity": 6}, "structure": {"cell": {"a": 4.843, "c": 9.762}, "sites": [["Bi", "4e", 0, 0, 0.333], ["Mg", "2a", 0, 0, 0], ["O", "4f", 0.3035, 0.3035, 0], ["O", "8j", 0.3075, 0.3075, 0.3344]], "relaxed_in": "r²SCAN", "starting_structure": "a calculated one from the Materials Project"}, "ground_state": {"method": "r²SCAN", "program": "dft", "energy_above_hull_meV_per_atom": 14, "magnetic_order": "none"}, "notes_on_the_results": {"notes": ["The conductivity would be 10% higher without four-phonon scattering, and unchanged in the relaxation-time approximation.", "Our own correction for the longest sound waves, which phono3py's mesh samples poorly, gives 13% of the conductivity.", "A separate calculation of its harmonic spectrum, by frozen waves, found no imaginary mode at its own wavevectors.", "The remaining notes are on the crystal's structure and ground state.", "In r²SCAN, a gap as narrow as this crystal's is often half the real one, or less."]}, "run_times": {"this_property": ["Drawing of randomly displaced supercells: 2 s on 4 vCPUs (Intel Xeon).", "r²SCAN single point, 70 runs: from 11 s (54 atoms, 12 k-points) to 3.3 min (90 atoms, 3×3×3 k-mesh) on 16 vCPUs, summing to 38 min.", "phono3py and FourPhonon, phonon Boltzmann transport with three-phonon scattering and randomly sampled four-phonon processes, after a fit of force constants to given forces (18 atoms, 405 three-phonon q-points): 2.1 min on 16 vCPUs (Intel Xeon).", "Together these used 11 vCPU-hours."]}}